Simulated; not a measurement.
{"formula": "Cu2HfTe2S", "space_group": "C2/m", "property": "electric field gradients and quadrupole couplings", "method": {"name": "r²SCAN", "program": "dft", "known_error": "In our tests on 74 crystals, 83 quadrupole couplings of various elements lay typically 10% from the measured ones, and within 25% four times in five, though small ones can be far off."}, "notes": ["The gradients are for atoms at rest. Vzz is the tensor's principal value of largest size. A coupling is the size of eQVzz/h, for the isotope's tabulated quadrupole moment Q (Stone, IAEA, INDC(NDS)-0833, 2021). A site's number counts its element's sites in the structure's order.", "Spin–orbit coupling is left out, which can move the gradients at and beside Hf and Te. In our tests it moved some heavy elements' by next to nothing, and Bi's in Bi₂Se₃ by over half.", "The remaining notes are on the crystal's structure and ground state.", "r²SCAN puts Cu's and Ag's filled d levels too high, so such a compound's gap is typically 0.6 to 1.1 eV too narrow, and can close."], "caution": "Some of these results are doubtful; see the notes after them.", "values": {"sites": {"Cu1": {"Vzz_1e21_V_per_m2": 2.4, "asymmetry": 0.36, "Vzz_axis": "at 20° to its shortest bond (to S)", "isotope": "63Cu", "quadrupole_coupling_size_MHz": 12.8, "highest_NQR_line_MHz": 6.52}, "Cu2": {"Vzz_1e21_V_per_m2": 2.59, "asymmetry": 0.95, "Vzz_axis": "at 79° to its shortest bond (to Te)", "isotope": "63Cu", "quadrupole_coupling_size_MHz": 13.8, "highest_NQR_line_MHz": 7.85}, "Hf": {"Vzz_1e21_V_per_m2": 11.3, "asymmetry": 0.04, "isotope": "177Hf", "quadrupole_coupling_size_MHz": 920, "highest_NQR_line_MHz": 197}, "Te1": {"Vzz_1e21_V_per_m2": -11.6, "asymmetry": 0.43}, "Te2": {"Vzz_1e21_V_per_m2": -15.2, "asymmetry": 0.64}, "S": {"Vzz_1e21_V_per_m2": 4.43, "asymmetry": 0.27, "isotope": "33S", "quadrupole_coupling_size_MHz": 7.44, "highest_NQR_line_MHz": 3.76}}}, "structure": {"cell": {"a": 19.547, "b": 3.986, "c": 7.227, "beta": 98.42}, "sites": [["Cu", "4i", 0.0415, 0, 0.1614], ["Cu", "4i", 0.2872, 0, 0.5772], ["Hf", "4i", 0.3608, 0, 0.9498], ["Te", "4i", 0.2505, 0, 0.2161], ["Te", "4i", 0.4209, 0, 0.625], ["S", "4i", 0.083, 0, 0.8789]], "relaxed_in": "r²SCAN", "starting_structure": "a calculated one from the Open Quantum Materials Database"}, "ground_state": {"method": "r²SCAN", "program": "dft", "energy_above_hull_meV_per_atom": 26, "magnetic_order": "none"}, "notes_on_the_results": {"notes": ["By Löwdin's projections, Cu1's d orbitals hold 9.75 electrons, and dxy + dx²−y² − (dxz + dyz)/2 − dz² is +0.06, with z along the axis of Vzz; Cu2's d orbitals hold 9.81 electrons, and dxy + dx²−y² − (dxz + dyz)/2 − dz² is +0.06, with z along the axis of Vzz. These counts move charge from anions to cations, so they compare only between sites with like neighbours, and to about 0.03 electron. A positive imbalance makes Vzz more positive, but uneven p orbitals, which aren't counted, often outweigh it.", "Where the asymmetry is near 1, Vzz's sign and axis say little."]}, "run_times": {"this_property": ["r²SCAN single point with electric field gradients (12 atoms, 144 k-points): 47 s on 4 vCPUs (AMD EPYC).", "r²SCAN single point (12 atoms, 144 k-points): 64 s on 4 vCPUs (AMD EPYC).", "Together these used 7.4 vCPU-minutes."]}}